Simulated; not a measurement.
{"formula": "Ba3PaZr2O9", "space_group": "P-3m1", "property": "magnetic ordering temperature, exchange couplings and magnons", "method": {"name": "r²SCAN linear response, with a classical Monte Carlo", "program": "The DFT code and UppASD 6.0.2", "known_error": "Our tests had too few crystals with such spins to give its error, but a weak ferromagnet's temperature can be over ten times too high."}, "notes": ["These values belong to the calculated collinear order, which may well not be the real one, and another order would have others.", "The spins are turned slightly, with all the electrons free to relax, and the energy is mapped on E = −Σ J e·e over pairs of unit vectors, so a positive J favours parallel spins.", "The response is on a k-mesh of 448 points, with 162 empty bands and a smearing of 0.1 eV.", "The Curie–Weiss temperature is much rougher than an ordering temperature, and can have the wrong sign where couplings compete.", "The remaining notes are on the crystal's structure and ground state.", "Few compounds of Pa have been made, so a missing competing phase is likelier than usual.", "A partly filled 5f shell has several states in r²SCAN, and a calculation can end in one that is up to 0.1 eV per atom above the lowest, with another gap and another ranking of the magnetic orders.", "r²SCAN can give a metal moments that are too large, or that the real one lacks, and can choose the wrong order."], "caution": "Some of these results are doubtful; see the notes after them.", "structure": {"cell": {"a": 6.068, "c": 7.464}, "sites": [["Ba", "1a", 0, 0, 0], ["Ba", "2d", "1/3", "2/3", 0.326], ["Pa", "1b", 0, 0, 0.5], ["Zr", "2d", "1/3", "2/3", 0.8408], ["O", "3e", 0.5, 0, 0], ["O", "6i", 0.1721, 0.8279, 0.6765]], "relaxed_in": "r²SCAN", "starting_structure": "a calculated one from the Alexandria database"}, "values": {"curie_temperature_K": null}, "ground_state": {"method": "r²SCAN", "program": "dft", "energy_above_hull_meV_per_atom": 23, "magnetic_order": "ferromagnetic", "kind_of_order_is_decided_in_this_method": false}, "notes_on_the_results": {"notes": ["Because of the f moments of Pa, none of the figures below is given as a value.", "An oxide or a halide without a gap is often a false metal, whose couplings can be far from the real crystal's.", "In this calculation it is a metal. Its spins are Pa 0.97 μB, with what they induce around them. Spin–orbit coupling is left out, and the functional describes the f moments of Pa badly, so what follows may be far from the truth.", "The chief couplings in meV, each with the first atom's number of such neighbours: Pa–Pa +0.20 (6 at 6.07 Å), +0.34 (2 at 7.46 Å), +0.04 (12 at 9.62 Å).", "All of one atom's couplings add up to: Pa +2.31 meV. The model fades them out between 7 and 14 Å, and each sum is of the faded ones, though the chief couplings are given whole.", "In the model this order is stable against every small turn, so no spiral, canting or other order lies lower.", "In a classical Monte Carlo (UppASD) it orders at 7.2 K, against 8.9 K in mean field. Moments this small change their size as they turn, which the model leaves out, so the temperatures may be wrong by a factor of two or more. The Curie–Weiss temperature is +8.9 K.", "Magnons, by UppASD's linear spin-wave theory without anisotropy: their band is 6.9 meV wide, and the stiffness D of ħω = Dq² is 41 meV Å², the geometric mean of three principal values that run from 34 to 60. That is an exchange stiffness A of 0.07 pJ/m. The higher magnons would be broadened by the electrons' spin flips. The model holds these small moments at a fixed size, so its magnons may be far off.", "The remaining notes are on the crystal's structure and ground state.", "The ground state's moments on protactinium are the spins alone, without the orbital moments that spin–orbit coupling brings. The real moments on protactinium, and their order, may be quite different, or they may vanish.", "The magnetic order is undecided, since the lowest states are too close to rank with confidence.", "The ground state's Fermi level lies about 0.1 eV above a gap of about 4.0 eV, with 1 electron between them for every 15 atoms. r²SCAN puts the filled 5f levels of protactinium too high and the empty ones too low, which can close a gap, and then makes its magnetic order unreliable. Such salts are usually insulators, so the real crystal may well have a gap."]}, "run_times": {"this_property": ["r²SCAN single point (15 atoms, 100 k-points, spin-polarised, light settings): 17 s on 4 vCPUs (Intel Xeon).", "r²SCAN single point with exchange couplings (15 atoms, 448 k-points, spin-polarised): 8.8 min on 16 vCPUs (Intel Xeon).", "UppASD, classical Heisenberg Monte Carlo temperature scan with the model's ground state and spin waves (1 spin and 22 couplings per cell, supercells of some thousands of spins): 20 s on 16 vCPUs (AMD EPYC).", "Together these used 2.5 vCPU-hours."]}}